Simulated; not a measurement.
{"formula": "Sr3Sc2O6", "space_group": "I4/mmm", "property": "point defect", "of": {"defect": "Mg on Sc's site"}, "method": {"name": "r²SCAN supercell at one k-point, searched from several starting structures in PBEsol, relaxed in VASP, given its energies by single points in our DFT code, corrected for its size, and set against HSE06's band edges", "program": "VASP 6.6.1 for the supercells' structures, with our DFT code for their energies, our DFT code for the band edges and the permittivity, and pydefect 0.10.1 for the correction", "known_error": "Twenty-four acceptors' levels were 0.26 eV from measured ones on average, and mostly too deep, and localised holes were up to 0.8 eV too deep; formation energies were 0.5 eV off for Schottky and Frenkel pairs, nearly all in halides, and a like calculation of neutral oxygen vacancies was 0.8 eV off. All those tests but the oxygen vacancies' had VASP's energies for the supercells, and not our DFT code's. The cells weren't relaxed again in our DFT code, which would usually change the energies only slightly. A capture's relaxation and emission peak are more sensitive to that."}, "notes": ["Charges from +1 to −1 were calculated, in a supercell of 99 atoms whose images lie 12.2 Å apart. There, at one mean-value k-point, away from Γ, VASP relaxed ten defect structures with PBEsol, and then, with r²SCAN, the best at each charge that the defect held. A relaxation stops, often at its first step in the second functional, once it is predicted to gain under 4 meV more in the first or 8 meV in the second, and that gain is counted. One that runs out of steps may have up to 50 meV left. The size correction (after Kumagai and Oba) uses a static permittivity of 14 to 30 by axis.", "The remaining notes are on the crystal's structure and ground state.", "The gap in r²SCAN is typically 20 to 30% too narrow, by our tests."], "caution": "Some of these results are doubtful; see the notes after them.", "values": {"host_band_gap_eV": 4.04, "stable_charges": null, "transition_levels": [{"charges": "+1/0", "above_valence_band_eV": null, "below_conduction_band_eV": null}, {"charges": "0/-1", "above_valence_band_eV": null, "below_conduction_band_eV": null}], "formation_energy_with_fermi_level_at_valence_band_top_eV": {"+1": null, "0": 1.09, "-1": 1.79}, "formation_energy_with_fermi_level_in_mid_gap_eV": -0.23, "growth_for_these_energies": {"favours_the_defect": "most", "chemical_potentials_from_elements_at_0_K_eV": {"Mg": -4.85, "Sc": -8.14}, "in_equilibrium_with": ["the phases into which the crystal would decompose, in its place", "O₂ gas at 1000 K and 1 bar", "solid SrO from the Materials Project", "solid SrSc₂O₄ from the Materials Project", "solid MgO from the Materials Project"]}, "unpaired_electrons": {"+1": null, "0": 1, "-1": 0}, "capture_of_a_carrier": {"charge_before": 0, "captures": "electron", "zero_phonon_line_eV": 3.35, "relaxation_energy_eV": 1.02, "mean_phonon_energy_meV": 57, "huang_rhys_factor": 17.9, "classical_barrier_to_nonradiative_capture_eV": 1.33, "emission_peak_if_radiative_eV": 2.33, "emission_width_at_300_K_eV": 0.63}}, "structure": {"cell": {"a": 4.056, "c": 20.066}, "sites": [["Sr", "2a", 0, 0, 0], ["Sr", "4e", 0, 0, 0.1811], ["Sc", "4e", 0, 0, 0.3986], ["O", "4e", 0, 0, 0.3013], ["O", "8g", 0, 0.5, 0.0826]], "relaxed_in": "r²SCAN", "starting_structure": "a calculated one, made by putting other elements into a structure from the Materials Project or the Crystallography Open Database and relaxing it with the learned potential PET-OMat"}, "ground_state": {"method": "r²SCAN", "program": "our DFT code", "energy_above_hull_meV_per_atom": 35, "magnetic_order": "none"}, "notes_on_the_results": {"notes": ["Aligned by the mean electrostatic potential, HSE06's valence-band top lies 0.74 eV below r²SCAN's, and its conduction-band bottom 0.31 eV above r²SCAN's, whose gap is 3.00 eV with the supercell's settings. Unless it is said below, a deep level stays put while those edges move, so its depth changes by that edge's shift.", "The formation energies and levels are from single points in our DFT code with r²SCAN, at the same k-point, on the structures that VASP relaxed: the perfect cell's and the defect's at charges of +1, 0 and −1, and also as the trapped hole distorts it. The elements' energies are our DFT code's too, as the chemical potentials are. The structures, the spins, the orbitals that decide which states count and the relaxation that follows a capture are VASP's. So are r²SCAN's own gap and band edges above, and the energy by which the perfect crystal traps a carrier, which therefore compares only roughly with the energies here.", "The level (+1/0) isn't settled, since if the localised hole comes out too deep, it comes out too near the valence band. At the level (0/−1) the hole is localised on a single O (one with 1 Mg, 1 Sc and 4 Sr neighbours). Its energy is taken from the orbital that it empties, in the distorted cell with that orbital filled, since r²SCAN would spread it out, and moves with the valence-band top from r²SCAN to HSE06.", "At a charge of −1, it has 5 O at 1.99 to 2.06 Å, where Sc had 5 O at 1.95 to 2.06 Å. At a charge of +1, it has 5 O at 1.94 to 2.05 Å, where Sc had 5 O at 1.95 to 2.06 Å, and 2 O atoms have moved 0.9 to 1.1 Å off their sites, and two O have formed a bond of 1.53 Å. At a charge of 0 the defect has the localised hole. 58% of its orbital is on one O, with 24% in all on two more O nearby. The first O's bond to Mg, of 2.06 Å, shortens by 0.02 Å, its bond to Sc, of 2.06 Å, lengthens by 0.11 Å, and its 4 bonds to Sr, of 2.66 Å, lengthen by between 0.00 and 0.16 Å.", "These energies put the crystal 35 meV per atom above its competing phases of other formulas, so it is taken as level with them, which narrows the chemical potentials' range or fixes them.", "At a charge of 0 the defect can capture an electron from the conduction-band bottom, which frees 3.35 eV. The atoms then move, by 4.6 amu^½ Å in mass-weighted distance, and give 1.02 eV to phonons, so the emission peaks at 2.33 eV. Of that relaxation, 0.39 eV is the correction for the cell's size, mostly for the ions' polarisation beyond it. The motion and its forces are only those within the cell. By the forces that set off that motion, the phonons' mean energy is 57 meV, and so the Huang–Rhys factor is 18. That makes the band 0.57 eV wide at half its height in the cold, and 0.63 eV at 300 K. The two states' parabolas cross 1.3 eV up, which is the classical barrier to capture without light. Any error in HSE06's gap passes into these energies. Stiff modes rule the phonons' mean energy, so the Huang–Rhys factor is a lower bound. The electron is taken from its band's edge, though by this method it first traps itself in this crystal, by perhaps 0.25 eV, which would lower the zero-phonon line by as much. In our tests in GaN, this method's emission peaks were 0.15 to 0.9 eV too low.", "By this method a hole also traps itself in the perfect crystal, by perhaps 0.30 eV, so no more than the rest of its depth binds it to the defect.", "O₂ is taken as no richer than at 1000 K and 1 bar, and all else is at 0 K. With the Fermi level less than 2.25 eV below the conduction-band bottom its energy is below zero, so it would form until it had pushed the Fermi level back.", "The charge 0 is stable by only 0.30 eV, which is within this method's error, so it may not be stable at all. This Mg has no valence electron left to give once the defect's charge is −1, so at +1 the further holes are on the host's atoms. Only the nearest neighbours are listed, so longer bonds may be left out. HSE06 often makes so wide a gap too narrow, by a few tenths of an eV or, in the widest, by over 2 eV, so levels may lie further from one edge or both than is given, and one just inside the true gap may be missed. The edges' error also passes into the formation energies of charged states, and of those with a shallow or localised carrier.", "With two or more holes, this defect may have a lower structure than the search found, since two O atoms can then bond, and not every pair was tried. So the values that this is likeliest to change aren't given, and the others are for the structures that were found."]}, "run_times": {"this_property": ["Our DFT code, r²SCAN single point (11 atoms, 64 k-points): 7 s on 4 vCPUs (AMD EPYC).", "Our DFT code, HSE06 single point with band energies (11 atoms, 49 k-points, bands at 2 k-points): 30 s on 16 vCPUs (AMD EPYC).", "Our DFT code, r²SCAN single point with band energies (11 atoms, 147 k-points, bands at 4 k-points): 10 s on 4 vCPUs (AMD EPYC).", "Our DFT code, r²SCAN DFPT Γ-point phonons, permittivity and Born charges with their ground state (11 atoms, 64 k-points, further k-points of its own for the field's response): 15 s on 16 vCPUs (AMD EPYC).", "pydefect, finite-size charge corrections, 17 runs: 2 to 3 s each on 4 vCPUs, summing to 43 s.", "Our DFT code, r²SCAN single point, 5 runs (99 atoms, 1 k-point): from 85 s (charged cell) to 2.8 min (spin-polarised) on 4 vCPUs (Intel Xeon), summing to 9.1 min.", "Our DFT code, r²SCAN single point with band energies (11 atoms, 147 k-points, bands at 19 k-points): 15 s on 4 vCPUs (Intel Xeon).", "Its runs, timed or not, include those on the perfect crystal, and any on an element, but not those behind its hull of competing phases."]}}